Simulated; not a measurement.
{"formula": "ZrGe0.75Si0.25", "space_group": "Pnma", "property": "random alloy", "of": {"alloy": "ZrGe1-xSix", "x": 0.25}, "method": {"name": "r²SCAN on a special quasirandom cell of 64 atoms, at 0 K and without the entropy of mixing", "program": "The DFT code, and icet 4.0 for the arrangement", "known_error": "We have no test on such alloys, and in our tests on eight alloys of two metals, the mixing energy missed the measured or fitted one by 17 meV per atom on average, and by 48 in Cu–Au."}, "notes": ["Neither end member was found to have moments, and the cell was calculated without spin.", "The distances are means over each shared site's 9 nearest atoms.", "The formation energy is relative to ω-Zr (lower in r²SCAN than its usual form), diamond Si and diamond Ge."], "structure": {"cell": {"a": 7.081, "b": 3.881, "c": 5.386}, "sites": [["Zr", "4c", 0.1766, 0.25, 0.1289], [{"Ge": 0.75, "Si": 0.25}, "4c", 0.0465, 0.25, 0.6484]], "relaxed_in": "r²SCAN", "starting_structure": "one between the relaxed ZrGe and ZrSi, both begun in the structure of ZrGe, which is a calculated one from the Materials Project"}, "values": {"mixing_energy_meV_per_atom": 4.4, "interaction_parameter_eV_per_shared_site": 0.047, "formation_energy_eV_per_atom": -0.897, "density_g_per_cm3": 6.85, "volume_Å3_per_atom": 18.5, "volume_above_vegards_law_percent": -0.1, "mean_nearest_neighbour_distances_Å": {"Zr–Ge": 2.83, "Zr–Si": 2.81, "Ge–Ge": 2.63, "Ge–Si": 2.57, "Si–Si": 2.5}}, "ground_state": {"method": "r²SCAN", "program": "dft", "energy_above_hull_meV_per_atom": 4}, "notes_on_the_results": {"notes": ["The mixing energy takes the end members on the cell's own k-points, and would be 4.3 meV per atom with them on their usual meshes. In our tests on small cells of metals, the k-points left errors of up to 4 meV per atom in the mixing energy.", "The structure is the supercell's average, in ZrGe's symmetry, and the atoms lie up to 0.06 Å from its sites. A learned potential took the relaxation's first steps, and DFT finished it.", "Another structure of this formula, one from OQMD in space group Pm, is level with the crystal, and has nearly the same volume."]}, "run_times": {"this_property": ["r²SCAN single point, 10 runs (8 atoms): from 6 s (72 k-points, spin-polarised) to 18 s (600 k-points) on 4 vCPUs, summing to 98 s.", "r²SCAN single point, 3 runs: from 24 s (8 atoms, 960 k-points) to 3.6 min (64 atoms, 120 k-points) on 16 vCPUs (AMD EPYC), summing to 4.7 min.", "r²SCAN relaxation, 2 runs (8 atoms): 9 s (120 k-points, 6 steps) and 10 s (240 k-points, 4 steps) on 4 vCPUs.", "r²SCAN relaxation, 2 runs (5 steps): 8 s (8 atoms, 280 k-points) and 4.2 min (64 atoms, 48 k-points) on 16 vCPUs (AMD EPYC).", "r²SCAN single point with band energies, 4 runs (8 atoms): from 7 s (280 k-points, bands at 25 k-points) to 21 s (280 k-points, bands at 270 k-points) on 4 vCPUs, summing to 49 s.", "r²SCAN single point with band energies, 3 runs (8 atoms): from 7 s (320 k-points, bands at 282 k-points) to 14 s (280 k-points, bands at 797 k-points) on 16 vCPUs (AMD EPYC), summing to 33 s.", "r²SCAN single point with band energies (8 atoms, 280 k-points, bands at 25 k-points): 3 s on one H100 GPU.", "The learned potential PET-MAD, first guess at the structure, which DFT may not use (8 atoms): 12 s on 4 vCPUs (AMD EPYC).", "The learned potential PET-MAD, relaxations of the shaken end members, with the choice of their supercell, 2 runs: 21 s (64 atoms) and 27 s (96 atoms) on 4 vCPUs (AMD EPYC).", "HSE06 single point with band energies, 2 runs (8 atoms, 108 k-points, bands at 9 k-points): 97 s to 2.0 min each on 16 vCPUs (AMD EPYC).", "icet and the learned potential PET-MAD, search for a special quasirandom structure, and its relaxation to start DFT from (64 atoms): 22 s on 4 vCPUs (AMD EPYC).", "Together these used 3.8 vCPU-hours and 3 s of an H100.", "Its runs, timed or not, include those on its pure end members."]}}